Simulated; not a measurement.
{"formula": "BaY2O4", "space_group": "Cmcm", "property": "dielectric response", "method": {"name": "r²SCAN perturbation theory, at 0 K", "program": "dft", "known_error": "In our tests against measurements, in r²SCAN, electronic permittivities of main-group and closed-shell compounds were typically 4% too high (65 crystals), and static ones under 20 were 4% off (85, mostly measured at room temperature)."}, "notes": ["The indices and the reflectance, at normal incidence, hold well below the gap and above the vibrations, and the polarisability is by Clausius and Mossotti's relation. A single permittivity is a mean over directions, and the single index and the reflectance follow from the mean electronic permittivity. The principal indices are listed lowest first, and the birefringence is their spread.", "Tensors have x along a and y in the plane of a and b, and a Born tensor is that of the atom at its site's listed position, with a row for each direction of the field. An element's sites are numbered in the structure's order.", "The listed frequencies are harmonic, at Γ and transverse, with each degenerate set given once. Stability away from Γ wasn't calculated.", "The remaining notes are on the crystal's structure and ground state.", "The gap in r²SCAN is typically 20 to 30% too narrow, by our tests."], "caution": "The crystal's structure or ground state is in some doubt; see the notes after the results.", "structure": {"cell": {"a": 3.429, "b": 11.31, "c": 11.411}, "sites": [["Ba", "4c", 0, 0.1124, 0.25], ["Y", "8f", 0, 0.3656, 0.0708], ["O", "4a", 0, 0, 0], ["O", "4c", 0, 0.44, 0.25], ["O", "8f", 0, 0.261, 0.6022]], "relaxed_in": "r²SCAN", "starting_structure": "a calculated one from the Alexandria database"}, "values": {"static_permittivity": 18.6, "electronic_permittivity": 3.98, "ionic_permittivity": 14.6, "refractive_index": 2.0, "principal_refractive_indices": [1.959, 2.003, 2.023], "birefringence": 0.064, "reflectance_below_the_gap": 0.11, "electronic_polarisability_Å3_per_formula_unit": 13.2, "static_permittivity_tensor": [[23.2, 0, 0], [0, 17.7, 0], [0, 0, 14.7]], "electronic_permittivity_tensor": [[4.09, 0, 0], [0, 4.01, 0], [0, 0, 3.84]], "born_charges_e": [{"site": "Ba", "mean": 2.69, "tensor": [[2.72, 0, 0], [0, 2.87, 0], [0, 0, 2.47]]}, {"site": "Y", "mean": 3.76, "tensor": [[3.94, 0, 0], [0, 3.7, 0.38], [0, 0.39, 3.65]]}, {"site": "O1", "mean": -2.5, "tensor": [[-2.91, 0, 0], [0, -2.61, 0.44], [0, 0.4, -1.99]]}, {"site": "O2", "mean": -2.62, "tensor": [[-2.01, 0, 0], [0, -2.59, 0], [0, 0, -3.26]]}, {"site": "O3", "mean": -2.54, "tensor": [[-2.84, 0, 0], [0, -2.53, -0.1], [0, -0.02, -2.26]]}], "infrared_active_frequencies_cm-1": [84, 87, 139, 149, 158, 212, 253, 253, 263, 271, 304, 319, 347, 353, 404, 487, 528, 547], "permittivity_that_each_adds": [0.47, 0.02, 0.73, 0.63, 0.06, 5.75, 0.09, 0.06, 0.49, 3.34, 0.29, 1.84, 0.52, 0.03, 0.21, 0.01, 0.01, 0.04], "other_optical_frequencies_cm-1": [59, 72, 101, 111, 111, 119, 170, 218, 224, 240, 255, 258, 332, 345, 358, 380, 382, 393, 397, 465, 583], "highest_polar_longitudinal_frequency_cm-1": 600}, "ground_state": {"method": "r²SCAN", "program": "dft", "energy_above_hull_meV_per_atom": 44, "magnetic_order": "none"}, "notes_on_the_results": {"notes": ["Of the 14.6 that the ions add to the mean permittivity, 5.75 comes from the vibration at 212 cm⁻¹ (kinetic energy 85% O and 11% Y), 3.34 from that at 271 cm⁻¹ (83% O and 16% Y) and 1.84 from that at 319 cm⁻¹ (80% O and 20% Y). The lowest vibration that adds 0.1 or more is at 84 cm⁻¹ (60% Y, 27% O and 13% Ba), and adds 0.47. The polar vibrations' mean frequency, weighted by what each adds and taken over inverse squares, is 205 cm⁻¹.", "The lowest optical vibration's kinetic energy is 87% Y and 13% O, and the highest one's 94% O.", "The structure's symmetry forbids piezoelectricity.", "The remaining notes are on the crystal's structure and ground state.", "The crystal lies 44 meV per atom above another structure of this formula, one from the Materials Project in space group Pnma."]}, "run_times": {"this_property": ["r²SCAN DFPT Γ-point phonons, permittivity and Born charges with their ground state (14 atoms, 48 k-points, further k-points of its own for the field's response): 17 s on 16 vCPUs (AMD EPYC)."]}}